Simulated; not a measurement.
{"property": "capture of carriers at a defect's level", "host": "wurtzite AlN", "formula": "AlN", "space_group": "P6_3mc", "defect": "C on a site of Al", "symbol": "C_Al", "level": "(+1/0)", "series": ["Capture at the levels of C_Al in wurtzite AlN", "Capture at the (+1/0) level of C_Al in wurtzite AlN, alone and with a neighbouring defect", "Capture at the (+1/0) level of defects on a site of Al in wurtzite AlN", "Capture at the (+1/0) level of C on a cation's site, in several hosts"], "method": "Every value is calculated by DFT, and not measured, in our plane-wave PAW DFT code. Each is under its method's name: the screened hybrid HSE06; DD-r²SCAN, which is r²SCAN with a share of 1/ε∞ = 0.236 of unscreened exact exchange; the middle-range hybrid HISS; or plain r²SCAN, whose gap is too narrow. The cell has 160 sites, on r²SCAN's lattice, with one mean-value k-point and smooth cutoffs centred on 480 eV (HSE06 and HISS) and 510 eV (DD-r²SCAN and r²SCAN). Each charge's start came from a search of many sites, shapes and spins in r²SCAN and HSE06. HSE06 relaxed those starts. To find two states that a downhill path joins, one charge's structure is then given the other charge and relaxed. Each method relaxed both states at those spins, and followed each along the line through the minima, with closed shells kept unpolarised. Lower electronic states were searched for at both minima's structures, and not at the other points. The points take a looser SCF tolerance than the default, which moved a test's energy by under 0.2 meV. Where the carrier leaves its orbital on the defect, the difference of the two curves is extended as a straight line. Levels have Kumagai and Oba's correction (Phys. Rev. B 89, 195205), and count from that method's own band edges. The ions beyond the cell are added, as a second vibration that a point charge displaces, to the relaxation energies, Huang–Rhys factors, light, barriers and cross-sections. Cross-sections follow Alkauskas, Yan and Van de Walle (Phys. Rev. B 90, 075202), on each method's anharmonic curves. All take HSE06's electron–phonon coupling with the bands within 26 meV of the edge, uncorrected for the cell's charge, and a point charge's Sommerfeld factor at HSE06's harmonic mean mass. That analysis is by our own code. There is no spin–orbit coupling, dispersion term, vibrational entropy or narrowing of the gap by vibrations.", "lab_check": {"result": "This kind missed most of the marks that were set before it was compared with measurements. Only its levels passed. The figures are HSE06's, mostly for Si, Ge and GaN, and no gate oxide or silicon nitride was checked.", "levels": "Passed in HSE06 and DD-r²SCAN, and missed in the other two. 55 of 57 were found, and missed by 0.13 eV on average (10% of the gap), and by up to 0.67. DD-r²SCAN's missed by 0.13, HISS's by 0.18 and r²SCAN's by 0.28. Differences within a host missed by 0.14 eV, which is 90% of their mean size, though those over 0.2 eV had the right sign in 93% of pairs. The only three in oxides (Ga₂O₃ and ZnO) were all about 0.4 eV too shallow (34 to 71% of their depth). HSE06's gaps of GaN and AlN are 8% too narrow, and the other hybrids' 5 to 16% too wide. Oxides' gaps may be further off.", "relaxation_energies": "Missed. 20 were too large by 0.17 eV on average (53% of the measured mean), as an offset and not a factor, and the other hybrids' were larger still. In GaN about 0.07 eV of that comes from how the measured ones are defined. Changes within a host were good to 28%, and those over 0.1 eV had the right sign in 96% of pairs. Ten phonon energies were 37% too low, largely as they leave out the ions beyond the cell.", "light": "Missed. All 16 energies were too low, by 0.45 eV on average (17%; DD-r²SCAN's missed by 12% and HISS's by 11%) and by up to 1.3 in ZnO, though changes over 0.2 eV within a host all had the right sign. Ten widths in GaN were within 11% on average, but their order was unreliable.", "cross_sections": "Missed badly. 30 of 44 got a value. The 16 that release under three times their relaxation energy were off by a median factor of 10, and by up to 10⁵. The other 14 were off by a median factor of about 6,000, and by up to 10¹⁰ or more, nearly all too low, as were all 7 at attractive centres.", "barriers": "Missed. The cross-sections' own had a value for only 11, which missed by 0.02 eV on average, or as much as their size. Of the 16 classical barriers on the curves, 8 were under 0.1 eV, and the rest were 0.12 to 2.3 eV. So a high barrier or a small cross-section here doesn't show that the real capture is slow."}, "known_error": "A random sample, of 69 levels of 25 defects, was repeated in HSE06 in a cell about twice as large, at one k-point. In gaps over 2 eV the levels moved by 0.3% of the gap on average, the relaxation energies by 1.5% of their mean and the barriers by 5% of theirs. In narrower gaps those were 1.3%, 7% and 27%, the last mostly in a few cases. Cross-sections typically moved under twofold, but at worst by over 10⁵ (in Ge). By the later, fuller set of those repeats, about one in nine distances between the minima, and one in seven Huang–Rhys factors, moved by 10% or more. Searching 26 crossings in all coordinates changed their barriers by about 20% of their mean, and lowered 5 by over 0.1 eV. In a small cell, VASP's HSE06 repeated 172 sums of the two relaxation energies to 0.3% of their mean in the wider gaps, and to 0.5% in the narrower. In one more it ended in another electronic state, and was 55% higher. A barrier that rests on an extended curve is rough. Searching 47 defects again, with three times the random moves, found a state that was over 0.1 eV lower at 5 of their 154 stable charges (3%), all in oxides.", "definitions": "Q is the mass-weighted distance along the straight line from the higher charge's minimum (x = 0) to the lower's (x = 1). A charge's relaxation energy is its energy at the other's structure above its own minimum. Its phonon energy is from the cell's curvature along Q about that minimum, and its Huang–Rhys factor counts the phonons in its relaxation. A barrier on the curves is the least classical energy at which the two states meet, with the carrier at its band's edge. Tunnelling or a crossing off the line can make a real activation energy far lower, and a repulsive centre's field adds to it. Marcus's is (released − λ)²/4λ, for the mean relaxation energy λ, where the two are within twofold. A capture is inverted if it releases more than the final charge's relaxation energy. Light's energies are vertical ones, between the level and that band's edge. They're given where they lie in the gap and both charges keep the carrier on the defect, and don't show that it glows. A width is at half height, for a Gaussian. It takes one vibration along the line for all those in the cell, and so is narrower than they would give wherever soft and stiff ones both take part. A cross-section is for direct capture by many phonons alone, into one final structure, and is the coefficient over √(3kT/m), with the density-of-states mass. It leaves out capture through excited or hydrogen-like states, other vibrations, Auger capture and light, so a real one can be far larger. The carrier is taken to be in its band, though many oxides trap holes by themselves. A host's atom between the sites, with an empty site beside it, has sometimes just swung aside by about 1 Å, with its bonds whole. A small v is a vacancy.", "notes_with_values_in_HSE06_unless_they_name_another_method": ["Some of these results are doubtful; see the notes after them."], "band_gap_eV": {"HSE06": 5.59, "DD-r²SCAN": 6.65, "HISS": 6.62, "r²SCAN": 4.91}, "level_above_valence_band_eV": {"HSE06": 3.91, "DD-r²SCAN": 4.19, "HISS": 4.25, "r²SCAN": 3.2}, "distance_between_the_minima_u½Å": {"HSE06": 3.69, "DD-r²SCAN": 3.67, "HISS": 3.74, "r²SCAN": 3.56}, "longest_move_of_an_atom_Å": {"HSE06": 0.63, "DD-r²SCAN": 0.61, "HISS": 0.62, "r²SCAN": 0.6}, "part_of_each_relaxation_energy_from_ions_beyond_the_cell_eV": 0.2, "states": [{"charge": 1, "net_spin_μB": 0, "structure_in_HSE06": "One C lies on a 4-fold site of Al, with 4 N at 1.56 to 1.57 Å.", "relaxation_energy_eV": {"HSE06": 1.43, "DD-r²SCAN": 1.35, "HISS": 1.43, "r²SCAN": 1.26}, "phonon_energy_meV": {"HSE06": 77, "DD-r²SCAN": 75, "HISS": 80, "r²SCAN": 70}, "Huang_Rhys_factor": {"HSE06": 18.0, "DD-r²SCAN": 17.0, "HISS": 17.0, "r²SCAN": 17.0}}, {"charge": 0, "net_spin_μB": 1, "structure_in_HSE06": "One C lies 0.64 Å from a 4-fold site of Al, with 3 N at 1.48 Å.", "relaxation_is_a_rough_one_from_an_extended_curve_in": "HSE06, DD-r²SCAN, HISS and r²SCAN", "relaxation_energy_eV": {"HSE06": 2.49, "DD-r²SCAN": 2.89, "HISS": 3.09, "r²SCAN": 2.41}, "phonon_energy_meV": {"HSE06": 40, "DD-r²SCAN": 41, "HISS": 42, "r²SCAN": 40}, "Huang_Rhys_factor": {"HSE06": 58.0, "DD-r²SCAN": 67.0, "HISS": 71.0, "r²SCAN": 57.0}}], "electron_capture": {"reaction": "C_Al(+1) + e⁻ → C_Al(0)", "centre": "attractive", "energy_released_eV": {"HSE06": 1.69, "DD-r²SCAN": 2.46, "HISS": 2.36, "r²SCAN": 1.7}, "barrier_rests_on_an_extended_curve_in": "HSE06, DD-r²SCAN, HISS and r²SCAN", "barrier_on_the_curves_eV": {"DD-r²SCAN": 0.03, "HISS": 0.09}, "Marcus's_barrier_eV": {"HSE06": 0.01, "r²SCAN": 0.0}, "absorbed_light_that_frees_the_carrier_eV": {"HSE06": 3.12, "DD-r²SCAN": 3.81, "HISS": 3.79, "r²SCAN": 2.97}, "doubts_on_the_cross_section": "A value over 1.4e-13 cm² passes what s-wave scattering allows at 300 K, so it only shows that the capture is very fast.", "direct_multiphonon_cross_section_at_300_K_cm²": {"HSE06": 6.7e-14, "DD-r²SCAN": 1.7e-12, "HISS": 3.1e-13, "r²SCAN": 2e-13}, "its_range_among_the_hybrids_in_decades": 1.4, "in_HSE06": {"coupling_eV_per_u½Å": 0.18, "coupling_taken_at": "C_Al(0)", "Sommerfeld_factor_at_300_K": 11.0, "coefficient_at_300_K_cm³_per_s": 1.4e-06, "cross_section_cm²": {"150 K": 4.9e-14, "450 K": 1.1e-13}, "its_activation_energy_near_300_K_eV": 0.03}}, "hole_capture": {"reaction": "C_Al(0) + h⁺ → C_Al(+1)", "centre": "neutral", "energy_released_eV": {"HSE06": 3.91, "DD-r²SCAN": 4.19, "HISS": 4.25, "r²SCAN": 3.2}, "barrier_rests_on_an_extended_curve_in": "HSE06 and r²SCAN", "barrier_on_the_curves_eV": {"DD-r²SCAN": "not found, as too few points count", "HISS": "over 2.5"}, "Marcus's_barrier_eV": {"HSE06": 0.48, "r²SCAN": 0.25}, "emitted_light_eV": {"HSE06": 2.47, "DD-r²SCAN": 2.84, "HISS": 2.83, "r²SCAN": 1.94}, "its_width_at_0_K_eV": {"HSE06": 0.46, "DD-r²SCAN": 0.45, "HISS": 0.45, "r²SCAN": 0.46}, "direct_multiphonon_cross_section_at_300_K_cm²": {"HSE06": "under 1e-24", "HISS": "under 1e-24", "r²SCAN": "under 1e-24"}, "in_HSE06": {"coupling_eV_per_u½Å": 0.02, "coupling_taken_at": "C_Al(0)", "Sommerfeld_factor_at_300_K": 1.0}}, "agreement_between_methods": {"the_level_lies": {"in the gap's upper half": "HSE06, DD-r²SCAN, HISS and r²SCAN"}, "the_lower_barrier_on_the_curves_is": {"the electron's": "HSE06, HISS and r²SCAN"}, "the_electron's_capture_is": {"not inverted": "HSE06, DD-r²SCAN, HISS and r²SCAN"}, "the_hole's_capture_is": {"inverted": "HSE06, DD-r²SCAN, HISS and r²SCAN"}, "range_of_λ_among_the_hybrids_as_percent_of_its_mean": 14}, "atoms_in_HSE06": {"orbital_that_takes_the_carrier": "By Löwdin's projections at x = 0.5 and one k-point, which can make like atoms differ, it has 48% on C1 (mostly p) and 14% on N4 (mostly p), and 2% on the half of the atoms that is furthest from the defect.", "bonds_and_near_distances_that_change_most_Å_from_+1_to_0": ["N4–C1 1.569 → 2.740", "Al3–N4 2.005 → 1.795", "Al2–N4 2.001 → 1.796", "Al1–N4 2.000 → 1.812", "N3–C1 1.569 → 1.484", "N1–C1 1.560 → 1.475"], "columns": "atom | place at x = 0, in Å from the defect's middle | move to x = 1, in Å | moments at x = 0 and 1, in μB | Bader charges likewise", "nearest_atoms": ["C1 | 0.00 0.00 0.00 | 0.52 0.30 0.19 | 0.00 0.50 | 1.04 0.84", "N1 | 0.00 0.00 1.56 | 0.13 0.08 0.04 | 0.00 0.06 | -1.92 -1.94", "N2 | 0.00 1.48 -0.52 | 0.11 0.08 0.03 | 0.00 0.07 | -1.92 -1.94", "N3 | 1.28 -0.74 -0.51 | 0.11 0.06 0.03 | 0.00 0.07 | -1.92 -1.94", "N4 | -1.28 -0.74 -0.52 | -0.45 -0.26 -0.14 | 0.00 0.01 | -1.92 -2.40", "Al1 | -1.50 -0.87 -2.50 | -0.10 -0.05 0.04 | 0.00 0.00 | 2.48 2.48", "Al2 | -1.50 -2.67 -0.01 | -0.11 -0.03 -0.05 | 0.00 0.00 | 2.48 2.48", "Al3 | -3.06 0.04 -0.01 | -0.07 -0.08 -0.05 | 0.00 0.00 | 2.48 2.48"]}, "curves_in_HSE06": {"columns": "x | Q in u½Å | the cell's energy in eV above its own minimum, of C_Al(+1) | of C_Al(0). Brackets mark a point that the curve leaves out, as one charge's electrons are changing their state there or before it, and a dash one that wasn't obtained.", "points": ["-0.36 | -1.32 | 2.692 | (4.328)", "-0.29 | -1.07 | 1.458 | (3.126)", "-0.21 | -0.78 | 0.609 | (2.292)", "-0.19 | -0.68 | 0.437 | (2.122)", "0.00 | 0.00 | 0.000 | (1.648)", "0.17 | 0.61 | 0.142 | (1.566)", "0.33 | 1.23 | 0.381 | 1.155", "0.50 | 1.84 | 0.592 | 0.654", "0.67 | 2.46 | 0.768 | 0.286", "0.83 | 3.07 | 0.959 | 0.071", "1.00 | 3.69 | 1.235 | 0.000", "1.23 | 4.55 | 1.899 | 0.151", "1.46 | 5.39 | 2.943 | 0.630", "1.67 | 6.16 | 4.268 | 1.418", "1.89 | 6.95 | (5.951) | 2.604"]}, "host_crystal": {"primitive_cell_Å": ["3.1071 0.0000 0.0000", "-1.5536 2.6908 0.0000", "0.0000 0.0000 4.9789"], "supercell_matrix": [[-4, 0, 0], [1, -2, 2], [2, 5, 0]], "nearest_image_Å": 12.4, "means_over_directions_in_r²SCAN": {"optical_permittivity": 4.24, "static_permittivity": 8.23, "mean_longitudinal_optical_phonon_meV": 113}, "masses_of_one_band_and_valley_in_HSE06": {"electron": {"density_of_states": 0.3, "harmonic_mean": 0.3}, "hole": {"density_of_states": 1.6, "harmonic_mean": 0.64}}}, "notes_on_the_results": {"notes_with_values_in_HSE06_unless_they_name_another_method": ["In HSE06, DD-r²SCAN, HISS and r²SCAN an atom moves by over 0.6 Å, so one straight vibration describes the change only roughly.", "In DD-r²SCAN, HISS and r²SCAN the carrier changes its orbital on the defect between the minima. The curves keep to one orbital, so barriers beyond that change are less sure.", "In HISS the bound on the hole's barrier holds only on this straight line. Two parabolas with the mean relaxation energy would cross at under half that height, so a bent path may be far lower."]}, "run_times": ["HSE06 relaxation and search for lower electronic states in our DFT code, 3 runs (160 atoms): 16 to 18 s each on one H100.", "HSE06 in our DFT code: both charges' relaxations, the points of both curves, and the searches for lower electronic states (160 atoms): 115 s on one H100.", "HSE06 relaxation of the perfect supercell, and band edges in the primitive cell, in our DFT code (160 atoms): 16 s on one H200.", "HSE06 electron–phonon couplings with the band edges in our DFT code (160 atoms): 106 s on one H100.", "DD-r²SCAN in our DFT code: both charges' relaxations, the points of both curves, and the searches for lower electronic states (160 atoms): 145 s on one H100.", "DD-r²SCAN relaxation of the perfect supercell, and band edges in the primitive cell, in our DFT code (160 atoms): 17 s on one H200.", "HISS in our DFT code: both charges' relaxations, the points of both curves, and the searches for lower electronic states (160 atoms): 162 s on one H100.", "HISS relaxation of the perfect supercell, and band edges in the primitive cell, in our DFT code (160 atoms): 34 s on one H200.", "r²SCAN in our DFT code: both charges' relaxations, the points of both curves, and the searches for lower electronic states (160 atoms): 414 s on 32 vCPUs (Intel Xeon 6975P-C).", "r²SCAN relaxation of the perfect supercell, and band edges in the primitive cell, in our DFT code (160 atoms): 12 s on one H200."]}